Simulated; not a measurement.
{"formula": "Sr3Al2MoO9", "space_group": "P-3m1", "property": "dielectric response", "method": {"name": "r²SCAN perturbation theory, at 0 K", "program": "dft", "known_error": "In our tests against measurements, in r²SCAN, electronic permittivities under 5, in transition metals' compounds, were typically 10% off (4 crystals), and static ones from 20 to 40 were 16% off (20, mostly measured at room temperature)."}, "notes": ["The indices and the reflectance, at normal incidence, hold well below the gap and above the vibrations, and the polarisability is by Clausius and Mossotti's relation. A single permittivity is a mean over directions, and the single index and the reflectance follow from the mean electronic permittivity. The principal indices are listed lowest first, and the birefringence is their spread.", "Tensors have x along a and y in the plane of a and b, and a Born tensor is that of the atom at its site's listed position, with a row for each direction of the field. An element's sites are numbered in the structure's order.", "The listed frequencies are harmonic, at Γ and transverse, with each degenerate set given once. Stability away from Γ wasn't calculated.", "The remaining notes are on the crystal's structure and ground state.", "The gap in r²SCAN is typically 20 to 30% too narrow, by our tests."], "caution": "Some of these results are doubtful; see the notes after them.", "values": {"static_permittivity": 25.4, "electronic_permittivity": 4.59, "ionic_permittivity": 20.8, "refractive_index": 2.14, "principal_refractive_indices": [2.143, 2.143, 2.145], "birefringence": 0.002, "reflectance_below_the_gap": 0.132, "electronic_polarisability_Å3_per_formula_unit": 22.1, "static_permittivity_tensor": [[26.6, 0, 0], [0, 26.6, 0], [0, 0, 23.1]], "electronic_permittivity_tensor": [[4.59, 0, 0], [0, 4.59, 0], [0, 0, 4.6]], "born_charges_e": [{"site": "Sr1", "mean": 2.58, "tensor": [[2.29, 0, 0], [0, 2.29, 0], [0, 0, 3.18]]}, {"site": "Sr2", "mean": 2.55, "tensor": [[2.67, 0, 0], [0, 2.67, 0], [0, 0, 2.32]]}, {"site": "Al", "mean": 3.75, "tensor": [[3.67, 0, 0], [0, 3.67, 0], [0, 0, 3.9]]}, {"site": "Mo", "mean": 7.27, "tensor": [[7.57, 0, 0], [0, 7.57, 0], [0, 0, 6.67]]}, {"site": "O1", "mean": -2.4, "tensor": [[-2.25, 0, 0], [0, -2.27, 0.16], [0, -0.46, -2.66]]}, {"site": "O2", "mean": -2.54, "tensor": [[-3.06, 0.75, -1.11], [0.75, -2.19, 0.64], [-0.83, 0.48, -2.38]]}], "infrared_active_frequencies_cm-1": [129, 134, 161, 175, 187, 301, 313, 329, 348, 352, 451, 498, 573, 663, 665, 828], "permittivity_that_each_adds": [0.89, 0.02, 3.72, 2.87, 1.45, 4.7, 2.81, 0.52, 2.48, 0.62, 0.0, 0.06, 0.04, 0.2, 0.45, 0.0], "other_optical_frequencies_cm-1": [140, 140, 172, 183, 194, 302, 422, 427, 467, 522, 602, 818], "highest_polar_longitudinal_frequency_cm-1": 828}, "structure": {"cell": {"a": 5.422, "c": 6.67}, "sites": [["Sr", "1a", 0, 0, 0], ["Sr", "2d", "1/3", "2/3", 0.3167], ["Al", "2d", "1/3", "2/3", 0.8526], ["Mo", "1b", 0, 0, 0.5], ["O", "3e", 0.5, 0, 0], ["O", "6i", 0.167, 0.833, 0.6651]], "relaxed_in": "r²SCAN", "starting_structure": "a calculated one from the Alexandria database"}, "ground_state": {"method": "r²SCAN", "program": "dft", "energy_above_hull_meV_per_atom": 2, "magnetic_order": "none"}, "notes_on_the_results": {"notes": ["The k-mesh may be coarse for the vibrations. It wasn't refined further, since a small error in their forces would change the static permittivity by under 4%.", "Of the 20.8 that the ions add to the mean permittivity, 4.70 comes from the vibration at 301 cm⁻¹ (kinetic energy 73% O and 18% Al), 3.72 from that at 161 cm⁻¹ (50% Sr, 39% O and 11% Mo) and 2.87 from that at 175 cm⁻¹ (54% Sr, 32% O and 10% Mo). The lowest vibration that adds 0.1 or more is at 129 cm⁻¹ (75% Sr, 12% O and 11% Mo), and adds 0.89. The polar vibrations' mean frequency, weighted by what each adds and taken over inverse squares, is 216 cm⁻¹.", "The lowest optical vibration's kinetic energy is 75% Sr, 12% O and 11% Mo, and the highest one's 91% O.", "The structure's symmetry forbids piezoelectricity."]}, "run_times": {"this_property": ["r²SCAN DFPT Γ-point phonons, permittivity and Born charges with their ground state (15 atoms, 100 k-points, further k-points of its own for the field's response): 37 s on 16 vCPUs (AMD EPYC)."]}}